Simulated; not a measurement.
{"material": "amorphous SiO₂/largely crystalline HfO₂ with an oxide layer of 75% Mg and 25% W", "family": "dipole layers between amorphous silica and largely crystalline hafnia", "design": {"dopant": "Mg", "codopant": "W", "share": 25}, "added_cations_1e14_per_cm2": {"Mg": 5.44, "W": 1.81}, "method": "Learned potentials made this structure. NEP89 quenched the two films, and PET-MAD relaxed them, and then, with every mass set to 25 u, melted the middle of the stack at 5000 K, held it at 3200 K for 4.5 ps, cooled it to 1400 K in 9 ps and then to 100 K, and relaxed it. r²SCAN at 500 eV (PAW, Γ point, dipole correction) then relaxed it for up to 12 steps, towards 0.12 eV/Å. Atoms tagged 0 stayed where the potentials put them, and those tagged 2 moved as one body. The undoped stacks' and crystalline oxides' values were calculated beforehand in the DFT code, with the same PAW files. A threshold shift is the vacuum step of a blank, which is the same stack with a layer of HfO₂, less this stack's.", "check_against_measurements": "This method missed its check: for six elements, differences between mean shifts were 0.32 V off, where 0.25 was allowed and predicting no change gives 0.44. That supports a large change's direction, and not its size. The other quantities are unchecked. No measured shift was compared for W.", "limits": "There is no silicon channel, gate metal or fixed charge, and the layer was put at the interface by hand. The potentials have no explicit long-range electrostatics. PET-MAD's energies favour large dipoles more than r²SCAN's do, so it probably exaggerates differences between layers. The slab's free faces can set its gap. The melt's height is fixed by an assumed volume for each oxide, which the added thickness mostly repeats.", "note": "This is one small glass. Its step scatters from glass to glass by 0.6 to 1.2 V, depending on the layer, so only the mean of many is a prediction. A state's shares are as the DFT code divides it among the atoms, and another division would give other shares.", "zero_of_the_shifts": "The blank only adds HfO₂ to HfO₂, which should shift nothing, yet its vacuum step lies 0.26 ± 0.05 V from that of the stack with no layer, for an unknown cause. So the zero of these shifts is unsure by about that much, and those from the blank were mostly more negative than the measured ones. This layer's mean shift is negative from the blank and positive from the stack with no layer, so the calculation doesn't show which way it moves a threshold.", "threshold_shift_of_all_cells_V": {"mean": -0.252, "standard_error": 0.067, "cells": 127, "mean_from_the_stack_with_no_layer": 0.016}, "r2SCAN": {"vacuum_step_hafnia_less_silica_eV": -1.9, "slab_gap_eV": 2.778, "highest_filled_state_shares": {"O": 0.95, "Si": 0.04, "Hf": 0.0, "Mg": 0.01, "W": 0.0}, "lowest_empty_state_shares": {"O": 0.4, "Si": 0.01, "Hf": 0.02, "Mg": 0.02, "W": 0.55}, "threshold_shift_V": 0.076, "largest_force_left_eV_per_angstrom": 0.098, "dopants": {"Mg": {"effective_coordination_number": 3.92, "oxygen_bond_angstrom": 2.017, "share_of_its_oxygens_on_Si": 0.48, "share_of_its_oxygens_on_Hf": 0.43}, "W": {"effective_coordination_number": 4.27, "oxygen_bond_angstrom": 1.822, "share_of_its_oxygens_on_Si": 0.22, "share_of_its_oxygens_on_Hf": 0.44}}, "Si_O_Si_bridges": 43, "oxygens_on_one_Si": 10, "O_O_bonds": 0}, "structure_from_the_learned_potentials": {"cell_angstrom": [10.5, 10.5, 29.0], "elements": "O Si O O O O O O Si Si O O O Si O O O Si O O Si O O O Si Si O Si Si Si Si O O O O O O Si Si O Si O Si O O O O O Si Si O O O Si O O O Si O O Si O Si O O Si Si O O O O O Hf O O O Hf O O O O O O O O O Hf O Hf O O O O O O O Hf O O O O O Hf O Hf O O O Hf O Hf Hf Hf O O O Hf O Hf Hf O O O Hf Hf O Hf O Hf O O Hf O O O Hf O Hf Hf Hf O Hf O O O Mg Mg O Mg O Mg O Mg O O Mg O O O O O W W O", "tags": "11000011000111110101000110110001100010001001010111000100100101010110100021211122221122221212212211122111121222221212111121122122212211111212211111111111111111111111", "positions_angstrom": [[8.687, 3.922, 12.057], [0.729, 1.221, 9.515], [7.84, 9.416, 5.839], [8.157, 5.403, 7.628], [1.144, 0.239, 6.085], [3.814, 4.537, 5.826], [6.0, 9.247, 10.842], [6.402, 0.968, 9.958], [5.002, 1.686, 6.361], [2.759, 5.348, 6.788], [5.724, 2.92, 5.615], [3.19, 1.979, 11.513], [3.999, 10.052, 9.362], [2.826, 0.668, 12.348], [0.739, 3.889, 12.399], [4.885, 7.482, 12.202], [7.448, 3.324, 9.136], [8.822, 5.474, 11.382], [1.737, 1.59, 8.207], [1.526, 0.445, 13.362], [8.158, 5.497, 6.0], [0.932, 2.723, 5.887], [3.029, 6.828, 6.207], [9.343, 5.111, 9.895], [0.085, 7.929, 11.576], [9.995, 9.21, 8.891], [9.806, 8.407, 10.248], [10.145, 2.927, 11.824], [6.322, 9.556, 6.405], [4.019, 7.942, 6.823], [8.679, 4.283, 8.678], [5.234, 5.838, 10.19], [9.957, 6.46, 12.04], [1.177, 5.092, 6.687], [6.14, 9.698, 8.023], [0.122, 8.522, 5.842], [4.214, 9.349, 19.893], [4.744, 5.787, 8.685], [5.435, 4.437, 6.07], [9.903, 0.354, 8.94], [5.783, 6.226, 11.671], [5.652, 0.36, 5.744], [0.051, 3.935, 6.465], [3.455, 4.574, 11.87], [9.838, 3.474, 7.86], [5.125, 3.214, 10.28], [8.956, 8.503, 7.878], [10.327, 9.166, 12.589], [10.402, 0.163, 13.209], [6.114, 2.394, 9.289], [4.578, 7.365, 8.259], [5.369, 8.294, 5.991], [9.338, 4.465, 5.511], [5.115, 9.084, 12.182], [8.583, 6.984, 5.6], [2.973, 9.179, 6.732], [0.039, 2.499, 10.283], [1.333, 9.26, 6.689], [5.412, 1.902, 7.906], [1.486, 0.283, 10.652], [9.041, 8.372, 6.256], [3.574, 9.738, 11.994], [1.845, 1.586, 6.588], [7.403, 6.205, 11.349], [5.596, 4.886, 7.632], [4.236, 3.225, 11.644], [5.57, 10.112, 9.492], [3.397, 1.702, 6.178], [1.626, 7.542, 11.262], [3.217, 5.222, 8.371], [0.969, 8.95, 8.246], [6.674, 5.241, 5.371], [6.472, 7.716, 23.203], [9.499, 8.008, 17.898], [10.428, 5.977, 23.576], [1.776, 7.422, 18.36], [10.064, 9.343, 16.222], [9.345, 2.434, 20.007], [2.37, 9.473, 23.623], [5.175, 9.464, 23.572], [2.688, 4.218, 21.799], [10.469, 4.229, 21.613], [7.79, 9.101, 16.196], [0.99, 2.2, 18.606], [2.37, 5.967, 23.617], [7.944, 0.719, 21.812], [6.47, 0.716, 23.199], [7.616, 9.469, 23.629], [10.338, 4.1, 19.218], [10.475, 0.72, 21.616], [1.7, 4.536, 18.322], [10.42, 2.48, 23.567], [2.694, 0.718, 21.808], [1.302, 9.715, 19.368], [5.225, 7.71, 21.614], [7.947, 7.723, 21.818], [5.068, 0.8, 19.439], [3.81, 2.547, 19.922], [7.985, 5.461, 14.532], [5.218, 4.215, 21.607], [2.364, 2.472, 23.618], [9.723, 7.582, 15.256], [5.792, 9.482, 15.569], [9.486, 0.238, 17.7], [2.835, 2.724, 18.063], [10.477, 7.734, 21.623], [4.28, 4.17, 17.871], [7.941, 4.224, 21.806], [3.808, 5.967, 22.09], [7.611, 2.469, 23.618], [9.059, 5.973, 22.102], [1.22, 4.221, 23.196], [3.093, 5.924, 17.709], [5.224, 0.712, 21.611], [9.857, 0.073, 14.703], [5.173, 5.96, 23.568], [5.34, 7.423, 19.548], [6.127, 10.338, 18.001], [0.194, 7.921, 19.498], [2.91, 9.241, 17.991], [5.169, 2.468, 23.565], [3.312, 2.26, 15.97], [7.857, 7.962, 13.283], [1.226, 7.723, 23.206], [1.221, 0.722, 23.201], [4.015, 5.891, 19.954], [3.81, 9.468, 22.095], [7.616, 5.966, 23.627], [9.054, 2.473, 22.093], [3.94, 9.612, 16.12], [10.426, 9.481, 23.587], [3.805, 2.469, 22.088], [6.342, 2.33, 19.349], [9.746, 1.488, 12.523], [6.121, 7.395, 15.37], [7.91, 9.528, 18.263], [5.963, 1.181, 15.397], [6.466, 4.217, 23.195], [10.415, 0.761, 19.453], [9.063, 9.473, 22.107], [2.695, 7.721, 21.811], [5.443, 4.066, 19.524], [7.182, 7.959, 19.125], [9.703, 6.081, 19.957], [1.465, 9.741, 16.539], [2.558, 0.306, 15.287], [2.559, 9.159, 10.205], [5.492, 3.902, 15.18], [1.758, 5.42, 11.829], [3.286, 5.923, 15.832], [8.266, 6.224, 18.55], [3.458, 0.759, 18.185], [4.89, 5.858, 14.772], [5.718, 5.345, 12.998], [3.712, 1.049, 13.782], [7.037, 4.056, 13.459], [9.202, 9.545, 19.999], [5.66, 9.597, 13.603], [5.292, 2.784, 12.92], [9.118, 4.582, 17.91], [4.299, 7.659, 17.873], [4.772, 2.311, 14.782], [7.981, 7.215, 14.799], [6.491, 5.654, 19.136]]}, "structure_after_r2SCAN": {"cell_angstrom": [10.5, 10.5, 29.0], "elements": "O Si O O O O O O Si Si O O O Si O O O Si O O Si O O O Si Si O Si Si Si Si O O O O O O Si Si O Si O Si O O O O O Si Si O O O Si O O O Si O O Si O Si O O Si Si O O O O O Hf O O O Hf O O O O O O O O O Hf O Hf O O O O O O O Hf O O O O O Hf O Hf O O O Hf O Hf Hf Hf O O O Hf O Hf Hf O O O Hf Hf O Hf O Hf O O Hf O O O Hf O Hf Hf Hf O Hf O O O Mg Mg O Mg O Mg O Mg O O Mg O O O O O W W O", "tags": "11000011000111110101000110110001100010001001010111000100100101010110100021211122221122221212212211122111121222221212111121122122212211111212211111111111111111111111", "positions_angstrom": [[8.762, 3.878, 12.011], [0.757, 1.192, 9.508], [7.84, 9.416, 5.839], [8.157, 5.403, 7.628], [1.144, 0.239, 6.085], [3.814, 4.537, 5.826], [6.028, 9.178, 10.78], [6.41, 0.959, 9.965], [5.002, 1.686, 6.361], [2.759, 5.348, 6.788], [5.724, 2.92, 5.615], [3.238, 1.92, 11.477], [4.01, 10.075, 9.364], [2.921, 0.583, 12.287], [0.796, 3.884, 12.393], [4.993, 7.391, 12.216], [7.448, 3.324, 9.136], [8.891, 5.434, 11.346], [1.737, 1.59, 8.207], [1.64, 0.372, 13.32], [8.158, 5.497, 6.0], [0.932, 2.723, 5.887], [3.029, 6.828, 6.207], [9.413, 5.086, 9.865], [0.137, 7.888, 11.534], [9.995, 9.21, 8.891], [9.827, 8.379, 10.233], [10.226, 2.902, 11.815], [6.322, 9.556, 6.405], [4.019, 7.942, 6.823], [8.679, 4.283, 8.678], [5.247, 5.816, 10.178], [10.013, 6.423, 12.011], [1.177, 5.092, 6.687], [6.14, 9.698, 8.023], [0.122, 8.522, 5.842], [4.465, 9.06, 19.746], [4.744, 5.787, 8.685], [5.435, 4.437, 6.07], [9.903, 0.354, 8.94], [5.877, 6.151, 11.627], [5.652, 0.36, 5.744], [0.051, 3.935, 6.465], [3.51, 4.516, 11.921], [9.838, 3.474, 7.86], [5.127, 3.21, 10.244], [8.956, 8.503, 7.878], [10.419, 9.126, 12.551], [10.514, 0.121, 13.169], [6.124, 2.381, 9.278], [4.578, 7.365, 8.259], [5.369, 8.294, 5.991], [9.338, 4.465, 5.511], [5.181, 8.995, 12.136], [8.583, 6.984, 5.6], [2.973, 9.179, 6.732], [0.105, 2.478, 10.28], [1.333, 9.26, 6.689], [5.412, 1.902, 7.906], [1.518, 0.226, 10.614], [9.041, 8.372, 6.256], [3.628, 9.625, 11.952], [1.845, 1.586, 6.588], [7.476, 6.168, 11.249], [5.596, 4.886, 7.632], [4.275, 3.172, 11.621], [5.578, 10.108, 9.484], [3.397, 1.702, 6.178], [1.671, 7.489, 11.203], [3.217, 5.222, 8.371], [0.969, 8.95, 8.246], [6.674, 5.241, 5.371], [6.737, 7.422, 23.047], [9.74, 7.749, 17.717], [10.694, 5.684, 23.421], [1.996, 7.147, 18.219], [10.294, 9.148, 16.058], [9.588, 2.143, 19.859], [2.636, 9.18, 23.468], [5.44, 9.172, 23.417], [2.954, 3.925, 21.644], [10.735, 3.936, 21.457], [8.018, 8.857, 16.06], [1.202, 1.911, 18.422], [2.636, 5.674, 23.462], [8.21, 0.426, 21.656], [6.736, 0.423, 23.044], [7.882, 9.176, 23.474], [10.563, 3.806, 19.049], [10.741, 0.427, 21.46], [1.922, 4.255, 18.196], [10.686, 2.187, 23.411], [2.96, 0.425, 21.653], [1.53, 9.43, 19.229], [5.491, 7.417, 21.459], [8.213, 7.43, 21.663], [5.291, 0.519, 19.278], [4.05, 2.267, 19.782], [8.144, 5.36, 14.434], [5.483, 3.922, 21.451], [2.63, 2.179, 23.463], [9.939, 7.448, 15.034], [5.999, 9.35, 15.481], [9.696, -0.026, 17.576], [3.05, 2.461, 17.938], [10.743, 7.441, 21.468], [4.491, 3.914, 17.729], [8.207, 3.931, 21.651], [4.074, 5.674, 21.934], [7.877, 2.176, 23.462], [9.325, 5.68, 21.947], [1.486, 3.928, 23.041], [3.297, 5.65, 17.555], [5.489, 0.418, 21.456], [9.988, -0.001, 14.671], [5.439, 5.668, 23.413], [5.582, 7.138, 19.389], [6.341, 10.03, 17.826], [0.41, 7.638, 19.332], [3.133, 8.96, 17.851], [5.435, 2.175, 23.41], [3.486, 2.067, 15.881], [7.959, 7.871, 13.176], [1.492, 7.43, 23.051], [1.487, 0.429, 23.045], [4.277, 5.604, 19.81], [4.076, 9.175, 21.939], [7.882, 5.673, 23.472], [9.32, 2.18, 21.937], [4.153, 9.377, 16.008], [10.692, 9.188, 23.432], [4.07, 2.176, 21.933], [6.552, 2.044, 19.159], [9.856, 1.461, 12.525], [6.289, 7.259, 15.273], [8.146, 9.235, 18.113], [6.149, 1.038, 15.283], [6.732, 3.924, 23.039], [10.656, 0.479, 19.296], [9.329, 9.18, 21.951], [2.961, 7.428, 21.656], [5.673, 3.79, 19.357], [7.428, 7.654, 18.955], [9.93, 5.794, 19.786], [1.689, 9.494, 16.402], [2.773, 0.096, 15.181], [2.583, 9.098, 10.137], [5.67, 3.748, 15.094], [1.831, 5.406, 11.846], [3.436, 5.71, 15.684], [8.505, 5.928, 18.352], [3.678, 0.482, 18.059], [5.045, 5.733, 14.648], [5.865, 5.213, 12.911], [3.863, 0.907, 13.695], [7.174, 3.933, 13.427], [9.433, 9.253, 19.846], [5.788, 9.513, 13.526], [5.37, 2.678, 12.839], [9.366, 4.289, 17.73], [4.519, 7.37, 17.733], [4.933, 2.164, 14.684], [8.152, 7.116, 14.685], [6.737, 5.36, 18.97]]}, "run_times": ["melt and quench of 2 cells with the learned potential PET-MAD, 64 runs (164 atoms): 1,999 to 5,488 s each on 4 vCPUs (AMD EPYC, Intel Xeon).", "r²SCAN relaxation, 128 runs (164 atoms): 104 to 896 s each on 16 vCPUs (AMD EPYC, Intel Xeon).", "HSE06 single point, 4 runs (164 atoms): 408 to 715 s each on 16 vCPUs (AMD EPYC, Intel Xeon)."]}